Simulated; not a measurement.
{"what": "The passage of one In atom through graphene with a divacancy whose 4 rim atoms are replaced by N.", "series": ["Metals through graphene with a divacancy whose 4 rim atoms are replaced by N (the metal changes)", "In through openings in graphene (the opening changes)"], "method": "Plane-wave PAW DFT in our DFT code, with a smooth cutoff about 510 eV, Gaussian smearing of 0.05 eV, a dipole correction and a search for lower electronic states at each minimum and top. Structures, and every value that names no other method, are from r²SCAN+rVV10 on a shifted 2×2 k-mesh, at its own lattice constant. The values of HSE06+rVV10, rev-vdW-DF2, RPBE are single points at those structures, and not their own minima or saddles. HSE06's rVV10 has our DFT code's own fitted damping. RPBE has no dispersion. Each value under energies includes the change that r²SCAN+rVV10 gave on a shifted 4×4 k-mesh. The periodic cell is neutral, with one guest, and the sheet free-standing, with no substrate, metal film or field. Energies are static, with no zero-point or thermal terms, and with collinear spin and no spin–orbit coupling.", "search": "The learned potential PET-MAD-S 1.6 proposed the structures: it dropped the atom on up to ten spots of each face (or of one, where they're alike) and put it at 16 random places in the sheet, all within 2.5 Å of the defect's middle, and relaxed 3 ways through, of which 1 had its minima relaxed in DFT. The minima and tops given here were then relaxed in r²SCAN+rVV10, with every atom free and the cell fixed, the tops by a climbing elastic band. The atom was also dropped into the widest channel in r²SCAN+rVV10 itself. The path is the lowest over all those hops, which may be joined through copies by symmetry. Hops that looked far lower than the highest weren't climbed. No path was tried on which the atom stays behind in place of one of the sheet's, so a lower route may exist.", "lab_check": "The barriers are unchecked, as we found no measured one for a metal's passage through a known opening. Against related measurements, mostly on supported sheets or bulk crystals, r²SCAN+rVV10 missed two of our marks. Taking a top under the free atom's energy plus 0.3 eV as passable, it gave 4 of 5 reported outcomes (3 of them inferred with DFT's help), but not the only one that was blocked, Au at bilayer silica. For K on graphene it gave a binding 46% (0.46 eV) stronger, and a height just over 7% lower, than those on graphite, against marks of 25% and 7%. It met our marks on 6 bond lengths in graphene's holes (1.2% off on average; 4 are EXAFS fits of N-doped carbon powders) and on adatoms' sites and magnetism (5 of 6 right, but not Co's site).", "known_errors": "The search can miss a lower path or minimum. A second one, with other random starts and twice the effort, moved 5 of 58 random cases' barriers by over 0.1 eV: one down by 0.4 eV (53%), and four up by 8 to 14%. Another learned potential led DFT to a barrier over 0.1 eV lower in 2 of 27 (by 4 to 5%), and to such a deeper minimum in 1 of 28 (by 7% of its binding). Cells about twice as large moved 10 barriers by 0.05 eV on average (1.5% of their mean, but 45% of the smallest), and their binding energies by up to 7%, though the cases that depend most on the k-mesh weren't among them. In 4 cases VASP, on the same structures, differed by up to 0.02 eV in the barrier (at most 8%) and up to 0.13 eV in the binding energy (29% of that one).", "definitions": "A minimum counts if the guest has pulled none of the sheet's atoms from its place and lies within 3.3 Å of the defect's axis, or else only where no other was found. A landing is the lowest such one that an atom dropped from that side relaxed into, which can lie within the sheet, or at which the proposed paths stopped at over 0.5 Å from the middle on that side, if the way from there has the same top. A barrier is the path's top over that landing, so it leaves out the energy to get away again afterwards. The binding energy is the free atom's and the empty sheet's, less that of the deepest minimum that counts, which needn't lie on the path. A height is over the sheet's middle plane, as that lies about the atom. The solid metal is tetragonal In.", "empty_sheet": {"cell": "C66N4", "unstrained_lattice_constant_A": 2.455, "faces_are_alike": true, "widest_straight_channel_radius_to_the_nuclei_A": 1.92, "buckling_A": 0.3, "cell_moment_muB": {"r²SCAN+rVV10": 0.0, "HSE06+rVV10": 0.0, "rev-vdW-DF2": 0.0, "RPBE": 0.0}, "work_function_of_the_upper_face_eV": 4.51, "about": "This is the lowest form that was found from starts near the plain cut. One whose atoms have hopped to other sites could be lower.", "largest_move_as_the_opening_relaxed_A": 0.17}, "free_atom_moment_muB": {"r²SCAN+rVV10": 1.0, "HSE06+rVV10": 1.0, "rev-vdW-DF2": 1.0, "RPBE": 1.0}, "outcome": "In r²SCAN+rVV10 the opening holds the atom 3.1 eV more tightly than the perfect sheet does, so getting away costs more than passing.", "energies": {"barrier_from_above_eV": {"r²SCAN+rVV10": 1.24, "HSE06+rVV10": 1.01, "rev-vdW-DF2": 1.44, "RPBE": 1.66}, "binding_energy_eV": {"r²SCAN+rVV10": 4.07, "HSE06+rVV10": 3.9, "rev-vdW-DF2": 3.74, "RPBE": 2.89}, "top_over_the_free_atom_eV": {"r²SCAN+rVV10": -2.83, "HSE06+rVV10": -2.89, "rev-vdW-DF2": -2.31, "RPBE": -1.23}, "deepest_minimum_over_the_solid_metal_eV": {"r²SCAN+rVV10": -1.43}, "top_over_the_solid_metal_eV": {"r²SCAN+rVV10": -0.19}, "deepest_minimum_over_an_adatom_on_the_perfect_sheet_eV": {"r²SCAN+rVV10": -3.13, "HSE06+rVV10": -2.96, "rev-vdW-DF2": -2.8, "RPBE": -2.52}, "top_over_an_adatom_on_the_perfect_sheet_eV": {"r²SCAN+rVV10": -1.89, "HSE06+rVV10": -1.95, "rev-vdW-DF2": -1.36, "RPBE": -0.86}}, "agreement": {"barrier_from_above": "The 4 functionals span 0.65 eV (52% of r²SCAN+rVV10's value), and agree on the sign.", "binding_energy": "The 4 functionals span 1.18 eV (29% of r²SCAN+rVV10's value), and agree on the sign.", "top_over_the_free_atom": "The 4 functionals span 1.66 eV (59% of r²SCAN+rVV10's value), and agree on the sign."}, "rates": {"about": "log₁₀ of the passages a second of an atom at the upper landing, by Arrhenius's law with an assumed, and not calculated, attempt frequency of 10¹³ per second. It leaves out getting away on the far side, and the atom's leaving by easier ways.", "at_100_C": {"r²SCAN+rVV10": -3.7, "HSE06+rVV10": -0.6, "rev-vdW-DF2": -6.4, "RPBE": -9.4, "spread_in_decades": 8.8}, "at_400_C": {"r²SCAN+rVV10": 3.7, "HSE06+rVV10": 5.4, "rev-vdW-DF2": 2.2, "RPBE": 0.6, "spread_in_decades": 4.9}}, "landing_from_above": {"height_A": 1.36, "nearest_neighbours_A": {"N": [2.31, 2.31, 2.31, 2.31]}, "guest_hirshfeld_moment_muB": 0.31, "guest_bader_charge_e": 0.94, "largest_move_of_a_sheet_atom_A": 0.37, "cell_moment_muB": {"r²SCAN+rVV10": 1.0, "HSE06+rVV10": 1.0, "rev-vdW-DF2": 0.87, "RPBE": 0.98}, "about_the_moments": "On the finer k-mesh r²SCAN+rVV10 gives the cell 0.26 μB, so these moments, and the splitting of any levels, come partly from the coarser one.", "work_function_of_the_upper_face_eV": 4.16}, "top_of_the_path": {"height_A": -0.0, "nearest_neighbours_A": {"N": [2.02, 2.02, 2.02, 2.02]}, "guest_hirshfeld_moment_muB": 0.0, "guest_bader_charge_e": 1.72, "largest_move_of_a_sheet_atom_A": 0.49, "cell_moment_muB": {"r²SCAN+rVV10": 0.0, "HSE06+rVV10": 0.0, "rev-vdW-DF2": 0.0, "RPBE": 0.0}, "work_function_of_the_upper_face_eV": 3.53, "energy_of_bending_the_sheet_alone_eV": 1.19}, "path": {"about": "From above to below, in r²SCAN+rVV10, without the finer mesh. Energies count from the landing from above, and the images' include the smearing's entropy.", "steps": [{"minimum_eV": 0.0, "height_A": 1.36, "nearest_neighbours_A": {"N": [2.31, 2.31, 2.31, 2.31]}}, {"hop": "climbed", "top_eV": 1.16, "images_height_A": [1.36, 1.27, -0.0, -1.27, -1.36], "images_eV": [0.0, 0.14, 1.16, 0.15, 0.0], "images_cell_moment_muB": [1.0, 1.0, 0.0, 1.0, 1.0]}, {"minimum_eV": 0.0, "height_A": -1.36, "nearest_neighbours_A": {"N": [2.31, 2.31, 2.31, 2.31]}}], "crosses_this_far_from_the_axis_A": 0.0}, "structures": {"about": "Cartesian positions in Å, from r²SCAN+rVV10, of the guest and of 24 of the sheet's atoms about its way.", "cell": [[14.728, 0.0, 0.0], [-7.364, 12.755, 0.0], [0.0, 0.0, 14.0]], "empty": ["C -1.75 2.47 -0.07", "N -0.57 1.83 -0.15", "C -1.82 3.90 -0.04", "C 1.82 -3.90 0.04", "N 0.57 -1.83 0.15", "C 1.75 -2.47 0.06", "N 1.87 0.43 -0.15", "C 3.02 -0.27 -0.07", "C 0.58 2.49 -0.12", "C 1.87 1.75 -0.12", "C -0.60 4.62 -0.04", "C 0.62 3.91 -0.06", "C 2.99 -1.72 0.00", "C 4.29 0.38 -0.04", "C 3.08 2.50 -0.06", "C 4.30 1.79 -0.04", "C -4.29 -0.38 0.04", "C -3.08 -2.50 0.06", "C -3.02 0.27 0.06", "N -1.87 -0.43 0.15", "C -2.99 1.72 0.00", "C -0.62 -3.91 0.06", "C -1.87 -1.75 0.12", "C -0.58 -2.49 0.12"], "landing_from_above": ["In 0.00 0.00 1.49", "C -1.74 2.47 0.16", "N -0.53 1.85 0.22", "C -1.81 3.90 0.06", "C 1.81 -3.90 0.06", "N 0.53 -1.85 0.22", "C 1.74 -2.47 0.16", "N 1.87 0.46 0.22", "C 3.01 -0.28 0.16", "C 0.62 2.53 0.05", "C 1.88 1.80 0.05", "C -0.60 4.63 -0.03", "C 0.63 3.93 -0.07", "C 2.98 -1.72 0.18", "C 4.28 0.38 0.05", "C 3.09 2.51 -0.07", "C 4.31 1.79 -0.03", "C -4.28 -0.38 0.06", "C -3.09 -2.51 -0.06", "C -3.01 0.27 0.16", "N -1.87 -0.46 0.22", "C -2.98 1.72 0.18", "C -0.63 -3.93 -0.06", "C -1.88 -1.80 0.06", "C -0.62 -2.53 0.06"], "top_of_the_path": ["In 0.00 0.00 0.01", "C -1.77 2.50 0.16", "N -0.53 1.93 0.29", "C -1.82 3.91 0.16", "C 1.82 -3.91 -0.14", "N 0.53 -1.93 -0.26", "C 1.77 -2.50 -0.13", "N 1.94 0.50 0.29", "C 3.05 -0.28 0.15", "C 0.66 2.59 0.34", "C 1.91 1.87 0.34", "C -0.60 4.65 0.20", "C 0.65 3.98 0.28", "C 2.98 -1.72 0.01", "C 4.30 0.38 0.15", "C 3.12 2.55 0.28", "C 4.33 1.80 0.20", "C -4.30 -0.38 -0.14", "C -3.12 -2.55 -0.28", "C -3.05 0.28 -0.13", "N -1.93 -0.50 -0.25", "C -2.98 1.72 0.01", "C -0.65 -3.97 -0.28", "C -1.91 -1.87 -0.32", "C -0.66 -2.59 -0.32"]}, "run_times": ["relaxation with r²SCAN+rVV10 in our DFT code (2 atoms): 4 s on 8 vCPUs (AMD EPYC).", "starting structures, relaxed by the learned potential PET-MAD-S 1.6 (70 atoms): 80 s on 4 vCPUs (AMD EPYC).", "r²SCAN+rVV10 relaxations in our DFT code, with searches for lower electronic states, 8 runs (70 to 71 atoms): 123 to 473 s each on 16 vCPUs (AMD EPYC, Intel Xeon).", "a search for resting places and paths, by the learned potential PET-MAD-S 1.6 (71 atoms): 363 s on 8 vCPUs (AMD EPYC).", "r²SCAN+rVV10 climbing elastic band in our DFT code, with a search for lower electronic states at its top (71 atoms): 939 s on 16 vCPUs (AMD EPYC).", "single points in our DFT code, with searches for lower electronic states, by r²SCAN+rVV10, rev-vdW-DF2, RPBE, 4 runs (1 to 71 atoms): 274 to 671 s each on 16 vCPUs (AMD EPYC).", "HSE06+rVV10 single point in our DFT code, started from r²SCAN+rVV10's, with searches for lower electronic states, 4 runs (1 to 71 atoms): 30 to 43 s each on one H200.", "single points in our DFT code, with searches for lower electronic states, by r²SCAN+rVV10 (70 atoms): 176 s on 16 vCPUs (AMD EPYC).", "r²SCAN+rVV10 relaxation of the solid metal in our DFT code (1 atoms): 18 s on 8 vCPUs (AMD EPYC)."]}